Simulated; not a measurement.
{"formula": "KRuAsO6", "space_group": "P312", "property": "relaxed structure and formation energy", "method": {"name": "r²SCAN", "program": "dft", "known_error": "On oxides and halides in our tests, it missed measured formation enthalpies by 0.07 eV per atom and volumes by 1% on average. Its competing phases and elements may have used any of our builds. Put on one zero, their energies agreed within 0.13 meV per atom in nine of ten, but about one magnetic run in fifty ended in another state."}, "notes": ["DFT took every step of the relaxation. No distortion of lower symmetry was looked for, except any that an order of spins or orbitals brings, so the crystal may be unstable against one.", "The hull is built from a list of measured and predicted phases of these elements, in the same method. Most of those were relaxed by a learned potential and then loosely by DFT, which in a few left the potential's cell as it was.", "In our tests the cohesive energies of 22 transition metals missed by 0.4 eV per atom on average, and a compound carries its elements' errors in proportion.", "The formation energy is relative to bcc K, hcp Ru, black As (not its usual form) and O₂ molecules.", "Our list of phases has no other structure of this formula, so none was compared."], "caution": "Some of these results are doubtful; see the notes after them.", "structure": {"cell": {"a": 5.06, "c": 5.861}, "sites": [["K", "1a", 0, 0, 0], ["Ru", "1d", "1/3", "2/3", 0.5], ["As", "1f", "2/3", "1/3", 0.5], ["O", "6l", 0.4208, 0.0077, 0.6864]], "relaxed_in": "r²SCAN", "before_relaxation": {"source": "a calculated one from the Alexandria database", "space_group": "P312", "cell": {"a": 5.145, "c": 5.981}, "sites": [["K", "1a", 0, 0, 0], ["Ru", "1d", "1/3", "2/3", 0.5], ["As", "1f", "2/3", "1/3", 0.5], ["O", "6l", 0.4213, 0.0064, 0.6865]]}}, "values": {"formation_energy_eV_per_atom": -1.262, "energy_above_hull_meV_per_atom": 68, "cohesive_energy_eV_per_atom": 4.27, "band_gap_eV": 0.33, "gap_is_direct": false, "least_direct_gap_eV": 0.35, "density_g_per_cm3": 3.97, "volume_Å3_per_atom": 14.44, "magnetic_order": "none", "dimensions_of_bonding": 3, "is_polar": false, "nearest_neighbours_Å": {"As–O": 1.85, "Ru–O": 1.9, "K–O": 2.8}, "neighbours": {"K": "6 O at 2.80 Å [KO₆ octahedron, angles 82 to 99°; 6 more O at 3.48 Å]", "Ru": "6 O at 1.90 Å", "As": "6 O at 1.85 Å", "O": "1 As at 1.85 Å, 1 Ru at 1.90 Å (As–O–Ru 103°) and 1 K at 2.80 Å"}, "lowest_mixture_of_other_formulas": [{"formula": "KAsO3", "space_group": "Pbcn", "share_of_atoms": 0.556, "formation_energy_eV_per_atom": -1.671, "structure_is_from": "the Materials Project"}, {"formula": "Ru2O5", "space_group": "C2/c", "share_of_atoms": 0.389, "formation_energy_eV_per_atom": -1.031, "structure_is_from": "Alexandria"}, {"formula": "O2", "space_group": "C2/m", "share_of_atoms": 0.056, "formation_energy_eV_per_atom": -0.028, "structure_is_from": "the Materials Project"}], "energy_above_that_mixture_meV_per_atom": 68, "lower_form_from_a_second_start": {"space_group": "P1", "cell": {"a": 4.88, "b": 5.084, "c": 5.966, "alpha": 89.25, "beta": 87.98, "gamma": 61.6}, "sites": [["K", "1a", 0, 0, 0], ["Ru", "1a", 0.3385, 0.3215, 0.4991], ["As", "1a", 0.663, 0.6786, 0.5022], ["O", "1a", 0.3837, 0.9933, 0.3292], ["O", "1a", 0.3917, 0.6217, 0.679], ["O", "1a", 0.6053, 0.4115, 0.3213], ["O", "1a", 0.6281, 0.9944, 0.6702], ["O", "1a", 0.991, 0.4143, 0.6834], ["O", "1a", 0.9921, 0.6219, 0.3238]]}}, "notes_on_the_results": {"notes": ["With a gap as narrow as this crystal's, r²SCAN can put the wrong valley lowest, as it does in Ge.", "Through its 6 O, Ru shares edges with 3 As. Through its 6 O, As shares edges with 3 Ru. That count leaves out K.", "Started from a learned potential's guess instead, DFT relaxes the crystal into another form, with space group C2 and 14.46 Å³ per atom, which is 15 meV per atom lower, and which the energy above the hull doesn't count. That form is antiferromagnetic, with moments of up to 0.91 μB within atomic spheres.", "That form is given in the lower symmetry that it has within 0.03 Å.", "Neighbours in that form: K has 6 O at 2.71 to 2.80 Å [KO₆ octahedron, angles 73 to 106°; 4 more O at 3.55 to 3.63 Å]. Ru has 6 O at 1.85 to 2.00 Å [RuO₆ octahedron, angles 76 to 104°]. As has 6 O at 1.79 to 1.89 Å [AsO₆ octahedron, angles 80 to 102°]. O1, O2, O3, O4, O5 and O6 have 1 As at 1.79 to 1.89 Å, 1 Ru at 1.85 to 2.00 Å (As–O–Ru 100 to 103°) and 1 K at 2.71 to 2.80 Å.", "The other values and the later notes are of the crystal, and not of that form.", "No lower state came from starting with parallel or opposed spins.", "The band gap is indirect, from a point near k = (0.33, 0.33, 0.39) to a point near k = (0.34, 0.32, 0.2). At their nearest, the two edges' k-points lie 0.20 Å⁻¹ apart. The least direct gap lies at a point near k = (0.34, 0.33, 0.28). Here k is in the reciprocal axes of the conventional cell.", "In r²SCAN, a gap as narrow as this crystal's is often half the real one, or less."]}, "run_times": {"relaxation_and_ground_state": ["The learned potential PET-MAD, first guess at the structure, which DFT may not use (9 atoms): 17 s on 4 vCPUs (AMD EPYC).", "r²SCAN single point, 21 runs: from 5 s (9 atoms, 5×5×5 k-mesh, light settings) to 25 s (9 atoms, 180 k-points, spin-polarised, light settings) on 4 vCPUs (Intel Xeon), summing to 4.5 min.", "r²SCAN single point, 11 runs (spin-polarised): from 11 s (18 atoms, 72 k-points, light settings) to 33 s (18 atoms, 168 k-points) on 16 vCPUs (Intel Xeon), summing to 3.5 min.", "r²SCAN relaxation, 4 runs (spin-polarised): from 24 s (9 atoms, 294 k-points, 6 steps) to 67 s (18 atoms, 72 k-points, 10 steps) on 16 vCPUs (Intel Xeon), summing to 3.0 min.", "r²SCAN relaxation, 2 runs (9 atoms): 11 s (81 k-points, 6 steps) and 14 s (180 k-points, 7 steps) on 4 vCPUs (Intel Xeon).", "r²SCAN single point with band energies, 3 runs (9 atoms, 6×6×6 k-mesh): from 13 s (bands at 25 k-points) to 20 s (bands at 140 k-points) on 4 vCPUs (Intel Xeon), summing to 52 s.", "Together these used 2.1 vCPU-hours."]}}